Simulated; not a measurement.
{"formula": "AcCo4O8", "space_group": "C2/m", "property": "effective masses", "method": {"name": "r²SCAN+U without spin–orbit coupling or phonons, as the bare bands' conductivity masses, averaged over each edge's carriers at 300 K", "program": "The DFT code and BoltzTraP2 26.3.1", "known_error": "We have no test on magnets or on bands as narrow as its electrons', whose masses depend strongly on the functional and the U, and whose real carriers often hop as small polarons."}, "notes": ["A carrier's mass is the harmonic mean over directions.", "The distance to the next band is the least at one k-point, among the states within 0.1 eV of the edge.", "The moments are held in their order, which a real crystal may have lost at 300 K. Another order, even of nearly the same energy, can halve or double a heavy mass.", "Values are capped at 50 mₑ. A heavier mass is only rough, and the interpolation's noise can make it far too light.", "These masses can depend strongly on the U, and with the same U two codes differed by a quarter in one of our tests. Real carriers in such a crystal may hop as small polarons, which are left out.", "The remaining notes are on the crystal's structure and ground state.", "In our tests on oxides, the gap in r²SCAN with a U missed measured ones by 0.5 eV on average, and was about as often too wide as too narrow.", "r²SCAN+U can choose the wrong magnetic order, or give one to a crystal that really has none.", "With a U, an order of the d orbitals can distort a crystal far more than it really does."], "caution": "Some of these results are doubtful; see the notes after them.", "values": {"electron_mass_mₑ": 8.6, "electron_masses_by_direction_mₑ": {"along a": 4.2, "along b": 9.2, "normal to the ab plane": "over 50"}, "electron_density_of_states_mass_mₑ": 6.6, "effective_density_of_conduction_states_at_300_K_per_cm3": 4.2e+20, "distance_to_the_next_conduction_band_of_its_spin_eV": 0.28, "hole_mass_mₑ": 2.5, "hole_masses_by_direction_mₑ": {"at 18° from the normal to the bc plane": 1.9, "along b": 2.4, "at 18° from c": 4.1}, "hole_density_of_states_mass_mₑ": 2.2, "effective_density_of_valence_states_at_300_K_per_cm3": 8.3e+19, "distance_to_the_next_valence_band_of_its_spin_eV": 0.05}, "structure": {"cell": {"a": 9.729, "b": 5.634, "c": 6.759, "beta": 119.94}, "sites": [["Co", "2a", 0, 0, 0], ["Co", "2b", 0, 0.5, 0], ["Co", "4e", 0.25, 0.25, 0], ["Ac", "2c", 0, 0, 0.5], ["O", "4i", 0.2208, 0, 0.1645], ["O", "4i", 0.2747, 0, 0.8298], ["O", "8j", 0.0233, 0.2478, 0.8299]], "relaxed_in": "r²SCAN+U (U = 2.3 eV on Co)", "starting_structure": "a guess, made by putting other elements into another crystal's structure, and relaxing or resizing it with learned potentials"}, "ground_state": {"method": "r²SCAN+U", "program": "dft", "energy_above_hull_meV_per_atom": 36, "magnetic_order": "antiferromagnetic", "kind_of_order_is_decided_in_this_method": false}, "notes_on_the_results": {"notes": ["Electrons: 4.15 mₑ along a, 9.17 along b and 1400 normal to the ab plane, with a harmonic mean of 8.56. Their density-of-states mass, with all bands and valleys, is 6.58 mₑ. At the edge's own wavevector, the next band of its spin lies 0.84 eV higher. Among the states within 0.1 eV of the edge, that vertical distance falls to about 0.28 eV.", "The gap of these bands, 1.24 eV, is well under HSE06's, 2.29, but HSE06 can overstate the gaps of such compounds, so either may be the nearer.", "The magnetic cell is twice as large as the crystal's primitive cell. That folds the bands, so the next band can be the same one, brought from another wavevector.", "The remaining notes are on the crystal's structure and ground state.", "The crystal's relaxation began in space group R-3m with 13 atoms in the primitive cell, and didn't keep that symmetry.", "One compound that might be among its lowest competing phases, Ac₄Co₆O₁₉ (structure by analogy, space group I23, with 29 atoms in its primitive cell), went uncalculated, so the energy above the hull may be too low.", "The magnetic order is undecided, since the lowest states are too close to rank with confidence."]}, "run_times": {"this_property": ["r²SCAN+U single point with band energies, 5 runs (26 atoms, 144 k-points, spin-polarised): from 3.0 min to 7.5 min (both of those: bands at 320 k-points) on 16 vCPUs, summing to 22 min.", "BoltzTraP2, band interpolation and Boltzmann transport (26 atoms, 20 bands, 326 irreducible k-points): 12 s on 4 vCPUs (AMD EPYC).", "Together these used 6.0 vCPU-hours."]}}